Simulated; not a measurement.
{"formula": "PbWO4", "space_group": "P2_1/c", "property": "electric field gradients and quadrupole couplings", "method": {"name": "r²SCAN", "program": "dft", "known_error": "In our tests on 74 crystals, 83 quadrupole couplings of various elements lay typically 10% from the measured ones, and within 25% four times in five, though small ones can be far off."}, "notes": ["The gradients are for atoms at rest. Vzz is the tensor's principal value of largest size. A coupling is the size of eQVzz/h, for the isotope's tabulated quadrupole moment Q (Stone, IAEA, INDC(NDS)-0833, 2021). A site's number counts its element's sites in the structure's order.", "Spin–orbit coupling is left out, which can move the gradients at and beside Pb and W. In our tests it moved some heavy elements' by next to nothing, and Bi's in Bi₂Se₃ by over half.", "We haven't compared a gradient at Pb and W with measurement, so the known error doesn't cover it.", "The remaining notes are on the crystal's structure and ground state.", "In a wide-gap oxide of Ti, V, Nb, Ta, Mo or W, the gap in r²SCAN is typically 0 to 15% below the measured edge of absorption, by our tests.", "With spin–orbit coupling a gap in r²SCAN is usually too narrow, so it needn't be nearer the real one than the gap without."], "caution": "Some of these results are doubtful; see the notes after them.", "structure": {"cell": {"a": 5.628, "b": 4.973, "c": 13.663, "beta": 107.93}, "sites": [["Pb", "4e", 0.1742, 0.1951, 0.1507], ["W", "4e", 0.3835, 0.2486, 0.4229], ["O", "4e", 0.0889, 0.1135, 0.353], ["O", "4e", 0.2722, 0.5416, 0.4829], ["O", "4e", 0.396, 0.0566, 0.5621], ["O", "4e", 0.4556, 0.1083, 0.814]], "relaxed_in": "r²SCAN", "starting_structure": "a measured one from the Crystallography Open Database"}, "values": {"sites": {"Pb": {"Vzz_1e21_V_per_m2": -15.1, "asymmetry": 0.57}, "W": {"Vzz_1e21_V_per_m2": -19.1, "asymmetry": 0.72}, "O1": {"Vzz_1e21_V_per_m2": -1.44, "asymmetry": 0.9, "Vzz_axis": "at 19° to its shortest bond (to W)", "isotope": "17O", "quadrupole_coupling_size_MHz": 0.892, "highest_NQR_line_MHz": 0.24}, "O2": {"Vzz_1e21_V_per_m2": 1.64, "asymmetry": 0.68, "Vzz_axis": "at 24° to its shortest bond (to W)", "isotope": "17O", "quadrupole_coupling_size_MHz": 1.02, "highest_NQR_line_MHz": 0.283}, "O3": {"Vzz_1e21_V_per_m2": -3.6, "asymmetry": 0.99, "isotope": "17O", "quadrupole_coupling_size_MHz": 2.23, "highest_NQR_line_MHz": 0.59}, "O4": {"Vzz_1e21_V_per_m2": 1.44, "asymmetry": 1.0, "isotope": "17O", "quadrupole_coupling_size_MHz": 0.889, "highest_NQR_line_MHz": 0.235}}}, "ground_state": {"method": "r²SCAN", "program": "dft", "energy_above_hull_meV_per_atom": 0, "magnetic_order": "none"}, "notes_on_the_results": {"notes": ["By Löwdin's projections, O1's p orbital along the axis of Vzz holds 1.61 electrons, and the two across it 1.60 each on average; O2's p orbital along the axis of Vzz holds 1.60 electrons, and the two across it 1.67 each on average; O3's p orbital along the axis of Vzz holds 1.74 electrons, and the two across it 1.62 each on average. These counts move charge from anions to cations, so they compare only between sites with like neighbours, and to about 0.03 electron. In our tests an imbalance of under 0.2 electron followed the gradient poorly.", "Where the asymmetry is near 1, Vzz's sign and axis say little."]}, "run_times": {"this_property": ["r²SCAN single point with electric field gradients (24 atoms, 100 k-points): 11 s on 16 vCPUs (AMD EPYC).", "r²SCAN single point (24 atoms, 100 k-points): 24 s on 16 vCPUs (AMD EPYC).", "Together these used 9.3 vCPU-minutes."]}}